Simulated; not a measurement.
{"formula": "Ca2AlSbO6", "space_group": "P2_1/c", "property": "phonon spectrum", "method": {"name": "harmonic phonons by finite displacements in r²SCAN", "program": "The DFT code for the forces and phonopy 4.13 for the interpolation, with our own scripts for the force constants and sums", "known_error": "In our tests of r²SCAN on insulators without moments, the highest optical frequency at Γ, without any longitudinal shift, was typically 1.3% from the measured one (91 crystals) and the entropy at 298 K 1.2% (62), with nine in ten within about 6 and 4%, but one soft polar mode was 30% too low."}, "notes": ["The force constants are from frozen waves at 8 distinct wavevectors, on a superlattice that is at least 10 Å across.", "The LO–TO splitting is from Born charges and ε∞ found by perturbation theory with r²SCAN.", "The optical frequencies at Γ are without the shift of the longitudinal modes.", "The sums over the modes are given whether or not the crystal survives to each temperature, and leave out anharmonicity and thermal expansion.", "An instability between the calculated wavevectors could be missed, as could a weak one to a uniform strain.", "The Debye temperature is that of a Debye spectrum with the same mean frequency, and can lie far from the usual one, which rests on the sound waves.", "The dispersion's lines are in the reciprocal axes of the conventional cell, and run from Γ up to the wave that doubles the primitive cell. A point with * is interpolated, which is least sure for the lowest branches, and can make a real mode imaginary. At ζ = 0 the longitudinal modes have their shift for that direction.", "Wavevectors q are in the reciprocal axes of the conventional cell.", "The values leave out spin–orbit coupling.", "The remaining notes are on the crystal's structure and ground state.", "The gap in r²SCAN is typically 20 to 30% too narrow, by our tests."], "structure": {"cell": {"a": 5.354, "b": 5.417, "c": 9.285, "beta": 125.07}, "sites": [["Ca", "4e", 0.2407, 0.0394, 0.7493], ["Al", "2a", 0, 0, 0], ["Sb", "2d", 0.5, 0, 0.5], ["O", "4e", 0.1662, 0.2148, 0.4601], ["O", "4e", 0.2464, 0.7075, 0.4603], ["O", "4e", 0.322, 0.0185, 0.2457]], "relaxed_in": "r²SCAN", "starting_structure": "a calculated one from the Alexandria database"}, "values": {"has_imaginary_modes": false, "highest_frequency_cm-1": 791, "optical_frequencies_at_gamma_cm-1": [132, 142, 160, 172, 173, 189, 191, 196, 197, 200, 209, 211, 212, 229, 234, 234, 251, 261, 286, 286, 290, 304, 308, 310, 321, 336, 343, 355, 364, 369, 369, 373, 380, 390, 409, 418, 420, 427, 453, 466, 472, 482, 492, 492, 546, 549, 550, 555, 657, 661, 669, 673, 677, 683, 731, 764, 782], "highest_longitudinal_frequency_at_gamma_cm-1": 787, "frequencies_at_zone_boundary_cm-1": {"q = (0, 0, 1/2)": [97, 97, 103, 103, 159, 159, 167, 167, 179, 179, 186, 186, 201, 201, 224, 224, 239, 239, 251, 251, 256, 256, 298, 298, 299, 299, 326, 326, 340, 340, 363, 363, 369, 369, 395, 395, 406, 406, 410, 410, 464, 464, 479, 479, 482, 482, 544, 544, 548, 548, 607, 607, 659, 659, 677, 677, 762, 762, 781, 781], "q = (1/2, 0, 0)": [100, 114, 118, 137, 141, 156, 160, 164, 168, 179, 184, 208, 213, 218, 226, 228, 230, 245, 247, 248, 252, 256, 263, 269, 294, 323, 332, 342, 343, 347, 367, 370, 377, 383, 394, 398, 409, 410, 416, 423, 424, 425, 444, 445, 515, 520, 555, 556, 607, 610, 612, 616, 620, 625, 626, 633, 776, 778, 789, 791], "q = (0, 1/2, 1/2)": [107, 107, 123, 123, 137, 137, 164, 164, 164, 164, 202, 202, 219, 219, 239, 239, 243, 243, 255, 255, 262, 262, 293, 293, 322, 322, 324, 324, 344, 344, 361, 361, 380, 380, 391, 391, 407, 407, 431, 431, 434, 434, 446, 446, 499, 499, 544, 544, 616, 616, 622, 622, 623, 623, 632, 632, 776, 776, 789, 789], "q = (1/2, 1/2, 1/2)": [109, 109, 132, 132, 148, 148, 173, 173, 180, 180, 199, 199, 202, 202, 209, 209, 222, 222, 274, 274, 290, 290, 291, 291, 300, 300, 319, 319, 340, 340, 352, 352, 379, 379, 383, 383, 400, 400, 407, 407, 478, 478, 490, 490, 494, 494, 553, 553, 554, 554, 660, 660, 669, 669, 674, 674, 727, 727, 766, 766], "q = (1/2, 0, 1/2)": [111, 111, 127, 127, 156, 156, 159, 159, 181, 181, 189, 189, 220, 220, 230, 230, 232, 232, 241, 241, 247, 247, 281, 281, 302, 302, 333, 333, 344, 344, 361, 361, 382, 382, 395, 395, 409, 409, 425, 425, 431, 431, 450, 450, 522, 522, 548, 548, 596, 596, 609, 609, 618, 618, 673, 673, 766, 766, 783, 783], "q = (0, 1/2, 0)": [113, 113, 135, 135, 155, 155, 159, 159, 169, 169, 196, 196, 203, 203, 229, 229, 236, 236, 255, 255, 268, 268, 292, 292, 312, 312, 332, 332, 340, 340, 371, 371, 379, 379, 391, 391, 395, 395, 431, 431, 442, 442, 450, 450, 511, 511, 536, 536, 589, 589, 618, 618, 633, 633, 672, 672, 764, 764, 782, 782], "q = (1/2, 1/2, 0)": [131, 131, 144, 144, 150, 150, 155, 155, 165, 165, 184, 184, 220, 220, 224, 224, 240, 240, 258, 258, 261, 261, 282, 282, 322, 322, 335, 335, 340, 340, 354, 354, 377, 377, 388, 388, 408, 408, 434, 434, 442, 442, 448, 448, 530, 530, 540, 540, 599, 599, 611, 611, 661, 661, 667, 667, 750, 750, 771, 771]}, "dispersion_cm-1": {"(ζ, 0, 0)": {"ζ = 0": [0, 0, 0, 132, 145, 160, 172, 173, 189, 191, 196, 197, 200, 211, 212, 216, 234, 234, 250, 251, 261, 286, 286, 290, 306, 308, 313, 333, 336, 343, 355, 364, 369, 370, 380, 390, 400, 410, 418, 422, 453, 466, 472, 482, 492, 492, 546, 549, 550, 555, 562, 658, 661, 669, 673, 678, 731, 764, 782, 784], "ζ = 1/4*": [80, 85, 123, 127, 148, 153, 169, 169, 189, 190, 193, 197, 202, 209, 210, 218, 226, 229, 245, 247, 254, 273, 281, 282, 305, 312, 327, 328, 347, 350, 357, 360, 380, 382, 386, 396, 404, 408, 413, 414, 439, 455, 456, 463, 495, 519, 546, 560, 570, 571, 576, 643, 646, 649, 652, 662, 758, 777, 779, 788], "ζ = 1/2": [100, 114, 118, 137, 141, 156, 160, 164, 168, 179, 184, 208, 213, 218, 226, 228, 230, 245, 247, 248, 252, 256, 263, 269, 294, 323, 332, 342, 343, 347, 367, 370, 377, 383, 394, 398, 409, 410, 416, 423, 424, 425, 444, 445, 515, 520, 555, 556, 607, 610, 612, 616, 620, 625, 626, 633, 776, 778, 789, 791]}, "(0, ζ, 0)": {"ζ = 0": [0, 0, 0, 133, 142, 160, 172, 174, 189, 191, 196, 197, 206, 209, 212, 213, 229, 234, 251, 251, 261, 286, 286, 290, 304, 310, 321, 325, 336, 343, 364, 368, 369, 373, 374, 390, 405, 409, 420, 427, 453, 466, 472, 482, 490, 492, 525, 546, 549, 550, 563, 657, 669, 672, 677, 683, 731, 764, 779, 782], "ζ = 1/4*": [64, 78, 110, 136, 141, 158, 168, 170, 181, 186, 195, 197, 202, 210, 213, 224, 230, 232, 244, 258, 258, 280, 288, 295, 307, 310, 330, 332, 336, 352, 354, 370, 375, 376, 380, 387, 398, 419, 421, 428, 440, 461, 466, 469, 481, 516, 523, 554, 559, 571, 578, 630, 659, 670, 670, 676, 747, 770, 774, 784], "ζ = 1/2": [113, 113, 135, 135, 155, 155, 159, 159, 169, 169, 196, 196, 203, 203, 229, 229, 236, 236, 255, 255, 268, 268, 292, 292, 312, 312, 332, 332, 340, 340, 371, 371, 379, 379, 391, 391, 395, 395, 431, 431, 442, 442, 450, 450, 511, 511, 536, 536, 589, 589, 618, 618, 633, 633, 672, 672, 764, 764, 782, 782]}, "(0, 0, ζ)": {"ζ = 0": [0, 0, 0, 132, 144, 160, 172, 173, 189, 196, 196, 197, 200, 211, 212, 229, 234, 234, 242, 251, 261, 286, 286, 290, 304, 308, 310, 336, 339, 343, 355, 364, 369, 373, 380, 390, 402, 409, 418, 422, 453, 466, 472, 480, 492, 492, 546, 546, 549, 550, 555, 657, 661, 669, 673, 682, 731, 764, 782, 787], "ζ = 1/4*": [53, 56, 85, 125, 134, 163, 171, 172, 181, 192, 192, 200, 204, 208, 212, 228, 230, 239, 242, 250, 258, 284, 291, 293, 295, 304, 309, 336, 338, 345, 359, 364, 371, 372, 388, 394, 401, 406, 415, 417, 456, 470, 474, 476, 487, 489, 542, 548, 549, 550, 567, 649, 658, 661, 674, 681, 741, 772, 778, 785], "ζ = 1/2": [97, 97, 103, 103, 159, 159, 167, 167, 179, 179, 186, 186, 201, 201, 224, 224, 239, 239, 251, 251, 256, 256, 298, 298, 299, 299, 326, 326, 340, 340, 363, 363, 369, 369, 395, 395, 406, 406, 410, 410, 464, 464, 479, 479, 482, 482, 544, 544, 548, 548, 607, 607, 659, 659, 677, 677, 762, 762, 781, 781]}}, "density_of_states": {"bin_width_cm-1": 40, "percent_of_modes": [0, 1, 3, 7, 9, 10, 7, 7, 8, 10, 7, 5, 2, 5, 3, 4, 6, 0, 1, 5]}, "mean_frequency_cm-1": 378, "mean_frequency_by_element_cm-1": {"Ca": 220, "Al": 389, "Sb": 257, "O": 448}, "debye_temperature_of_the_mean_frequency_K": 724, "widest_gap_cm-1": 44, "branch_groups": [{"branches": 56, "range_cm-1": [0, 683], "kinetic_energy_percent": {"O": 58, "Ca": 21, "Al": 10, "Sb": 11}}, {"branches": 4, "range_cm-1": [727, 791], "kinetic_energy_percent": {"O": 93}}], "zero_point_energy_meV_per_atom": 70.2, "vibrational_free_energy_meV_per_atom": {"50 K": 70, "100 K": 69, "200 K": 62, "298 K": 48, "600 K": -30, "1000 K": -189}, "vibrational_entropy_J_per_K_mol_atoms": {"50 K": 0.5, "100 K": 3.1, "200 K": 10.3, "298 K": 17.0, "600 K": 31.8, "1000 K": 43.9}, "isochoric_heat_capacity_J_per_K_mol_atoms": {"50 K": 1.6, "100 K": 6.5, "200 K": 14.5, "298 K": 18.7, "600 K": 23.0, "1000 K": 24.2}, "isochoric_specific_heat_at_298_K_J_per_g_K": 0.576, "mean_on_site_force_constant_N_per_m": {"Ca": 134, "Al": 262, "Sb": 641, "O": 221}, "rms_displacement_along_one_axis_at_298_K_Å": {"Ca": 0.077, "Al": 0.059, "Sb": 0.049, "O": 0.074}, "rms_displacement_along_one_axis_at_0_K_Å": {"Ca": 0.047, "Al": 0.043, "Sb": 0.027, "O": 0.054}, "rms_displacement_by_axis_at_298_K_Å": {"Ca": {"a": 0.076, "b": 0.078, "c": 0.076}, "Al": {"a": 0.06, "b": 0.059, "c": 0.058}, "Sb": {"a": 0.049, "b": 0.048, "c": 0.049}, "O": {"a": 0.073, "b": 0.076, "c": 0.074}}}, "ground_state": {"method": "r²SCAN", "program": "dft", "energy_above_hull_meV_per_atom": 0, "magnetic_order": "none"}, "notes_on_the_results": {"notes": ["The zone's boundary is listed only where a wave doubles the cell. The softest mode there has 42% of its kinetic energy on Sb, 27% on O and 25% on Ca, and moves the atoms mostly along a."]}, "run_times": {"this_property": ["r²SCAN single point, 37 runs (20 atoms, 64 k-points): 14 to 35 s each on 4 vCPUs (AMD EPYC), summing to 14 min.", "r²SCAN single point, 108 runs (40 atoms, 32 k-points): 14 to 21 s each on 16 vCPUs, summing to 30 min.", "r²SCAN DFPT permittivity and Born charges with their ground state (20 atoms, 36 k-points, further k-points of its own for the field's response): 18 s on 16 vCPUs (AMD EPYC).", "phonopy, phonon spectrum and thermal properties from given force constants (20 atoms): 7 s on 4 vCPUs (AMD EPYC).", "phonopy, phonon density of states from given force constants (20 atoms): 4 s on 4 vCPUs (AMD EPYC).", "phonopy, phonon dispersion from given force constants (20 atoms): 2 s on 4 vCPUs (AMD EPYC).", "Together these used 9.1 vCPU-hours."]}}